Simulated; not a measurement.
{"formula": "BaCd2P2", "space_group": "P-3m1", "property": "dielectric response", "method": {"name": "r²SCAN perturbation theory for the field, and r²SCAN+rVV10 finite displacements for the vibrations, at 0 K", "program": "dft", "known_error": "In our tests against measurements, in r²SCAN, electronic permittivities of main-group and closed-shell compounds were typically 4% too high (65 crystals), and static ones under 20 were 4% off (85, mostly measured at room temperature)."}, "notes": ["In our tests on crystals that have gaps under 1.5 eV and no Pb or Bi, the electronic permittivity was up to 40% off.", "The indices and the reflectance, at normal incidence, hold well below the gap and above the vibrations, and the polarisability is by Clausius and Mossotti's relation. A single permittivity is a mean over directions, and the single index and the reflectance follow from the mean electronic permittivity. The principal indices are listed lowest first, and the birefringence is their spread.", "Tensors have x along a and y in the plane of a and b, and a Born tensor is that of the atom at its site's listed position, with a row for each direction of the field.", "The listed frequencies are harmonic, at Γ and transverse, with each degenerate set given once. Stability away from Γ wasn't calculated.", "The remaining notes are on the crystal's structure and ground state.", "The gap in r²SCAN+rVV10 is typically 20 to 30% too narrow, by our tests."], "caution": "Some of these results are doubtful; see the notes after them.", "values": {"static_permittivity": 19.0, "electronic_permittivity": 10.1, "ionic_permittivity": 8.89, "refractive_index": 3.18, "principal_refractive_indices": [3.086, 3.232, 3.232], "birefringence": 0.145, "reflectance_below_the_gap": 0.272, "electronic_polarisability_Å3_per_formula_unit": 22.8, "static_permittivity_tensor": [[17.3, 0, 0], [0, 17.3, 0], [0, 0, 22.5]], "electronic_permittivity_tensor": [[10.4, 0, 0], [0, 10.4, 0], [0, 0, 9.52]], "born_charges_e": [{"site": "Ba", "mean": 2.85, "tensor": [[2.39, 0, 0], [0, 2.39, 0], [0, 0, 3.78]]}, {"site": "Cd", "mean": 1.97, "tensor": [[2.14, 0, 0], [0, 2.14, 0], [0, 0, 1.61]]}, {"site": "P", "mean": -3.39, "tensor": [[-3.34, 0, 0], [0, -3.34, 0], [0, 0, -3.5]]}], "infrared_active_frequencies_cm-1": [85, 127, 182, 222], "permittivity_that_each_adds": [0.17, 1.29, 3.04, 4.39], "other_optical_frequencies_cm-1": [70, 104, 237, 263], "highest_polar_longitudinal_frequency_cm-1": 284}, "measured": ["Measured: highest zone-centre phonon 262 cm⁻¹ (powder, Raman)."], "structure": {"cell": {"a": 4.401, "c": 7.554}, "sites": [["Ba", "1a", 0, 0, 0], ["Cd", "2d", "1/3", "2/3", 0.3696], ["P", "2d", "1/3", "2/3", 0.7335]], "relaxed_in": "r²SCAN+rVV10", "starting_structure": "a calculated one from the Materials Project"}, "ground_state": {"method": "r²SCAN+rVV10", "program": "dft", "energy_above_hull_meV_per_atom": 0, "magnetic_order": "none"}, "notes_on_the_results": {"notes": ["The least direct gap is only 1.24 eV in r²SCAN+rVV10, whose gaps are usually too narrow, so the electronic permittivity and the figures that grow with it may be too large. In our tests r²SCAN's ε∞ was 7% above measurement in GaAs, but 29% in Cu₂O, whose band edge has d states.", "Of the 8.89 that the ions add to the mean permittivity, 4.39 comes from the vibration at 222 cm⁻¹ (kinetic energy 85% P and 13% Cd), 3.04 from that at 182 cm⁻¹ (78% P and 22% Cd) and 1.29 from that at 127 cm⁻¹ (68% Ba and 25% Cd). The lowest vibration that adds 0.1 or more is at 85 cm⁻¹ (65% Ba and 34% Cd), and adds 0.17. The polar vibrations' mean frequency, weighted by what each adds and taken over inverse squares, is 177 cm⁻¹.", "The lowest optical vibration's kinetic energy is 86% Cd and 14% P, and the highest one's 99% P.", "The structure's symmetry forbids piezoelectricity."]}, "run_times": {"this_property": ["r²SCAN+rVV10 finite-difference Γ-point phonons with their ground state (5 atoms, 196 k-points): 13 s on 16 vCPUs (AMD EPYC).", "r²SCAN DFPT permittivity and Born charges with their ground state (5 atoms, 196 k-points, 1,568-point k-mesh for the density and further k-points of its own for the field's response): 1.8 min on 4 vCPUs (AMD EPYC).", "Together these used 11 vCPU-minutes."]}}